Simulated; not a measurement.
{"formula": "YSc4In15", "space_group": "P4/mmm", "property": "relaxed structure and formation energy", "method": {"name": "r²SCAN", "program": "dft", "known_error": "On alloys and other crystals with few anions or none in our tests, it missed measured formation enthalpies by 0.05 eV per atom and volumes by 1.5% on average. Its competing phases and elements may have used any of our builds. Put on one zero, their energies agreed within 0.13 meV per atom in nine of ten, but about one magnetic run in fifty ended in another state."}, "notes": ["A learned potential took the relaxation's first steps, and DFT finished it. No distortion of lower symmetry was looked for, except any that an order of spins or orbitals brings, so the crystal may be unstable against one.", "The hull is built from a list of measured and predicted phases of these elements, in the same method. Most of those were relaxed by a learned potential and then loosely by DFT, which in a few left the potential's cell as it was.", "In our tests the cohesive energies of 22 transition metals missed by 0.4 eV per atom on average, and a compound carries its elements' errors in proportion.", "The states at the Fermi level are averaged over about 0.1 eV.", "A label such as Sc1 counts that element's sites, in the structure's order.", "The formation energy is relative to hcp Y (ferromagnetic in r²SCAN, unlike the real metal; the moments lower that metal by about 40 meV per Y atom), hcp Sc (ferromagnetic in r²SCAN, unlike the real metal; the moments lower that metal by about 40 meV per Sc atom) and tetragonal In.", "Our list of phases has no other structure of this formula, so none was compared."], "values": {"formation_energy_eV_per_atom": -0.422, "energy_above_hull_meV_per_atom": 1, "cohesive_energy_eV_per_atom": 3.23, "band_gap_eV": 0.0, "states_at_fermi_level_per_eV_per_atom": 0.46, "unenhanced_sommerfeld_coefficient_mJ_per_K2_per_mol_of_atoms": 1.07, "density_g_per_cm3": 7.17, "volume_Å3_per_atom": 23.05, "magnetic_order": "none", "dimensions_of_bonding": 3, "is_polar": false, "nearest_neighbours_Å": {"In–In": 3.16, "Sc–In": 3.17, "Y–In": 3.2}, "neighbours": {"Y": "12 In (4 at 3.20 and 8 at 3.27 Å) [cuboctahedron]", "Sc1 and Sc2": "12 In at 3.17 to 3.20 Å [cuboctahedron]", "In1": "4 Y at 3.20 Å and 8 In at 3.27 Å [cuboctahedron]", "In2, In3 and In4": "8 In at 3.16 to 3.20 Å and 4 Sc at 3.18 to 3.20 Å [cuboctahedron]", "In5": "8 In (2 at 3.16, 4 at 3.20 and 2 at 3.27 Å), 2 Sc at 3.17 Å and 2 Y at 3.27 Å [cuboctahedron]", "In6": "4 Sc at 3.17 Å and 8 In (4 at 3.18 and 4 at 3.20 Å) [cuboctahedron]"}, "lowest_mixture_of_other_formulas": [{"formula": "ScIn3", "space_group": "Pm-3m", "share_of_atoms": 0.8, "formation_energy_eV_per_atom": -0.396, "structure_is_from": "the Materials Project"}, {"formula": "YIn3", "space_group": "Pm-3m", "share_of_atoms": 0.2, "formation_energy_eV_per_atom": -0.528, "structure_is_from": "the Materials Project"}], "energy_above_that_mixture_meV_per_atom": 1}, "structure": {"cell": {"a": 4.523, "c": 22.531}, "sites": [["Y", "1a", 0, 0, 0], ["Sc", "2g", 0, 0, 0.2036], ["Sc", "2g", 0, 0, 0.401], ["In", "1c", 0.5, 0.5, 0], ["In", "2e", 0, 0.5, 0.5], ["In", "2h", 0.5, 0.5, 0.2029], ["In", "2h", 0.5, 0.5, 0.4012], ["In", "4i", 0, 0.5, 0.1048], ["In", "4i", 0, 0.5, 0.3022]], "relaxed_in": "r²SCAN", "before_relaxation": {"source": "a guess, made by putting other elements into another crystal's structure, and relaxing or resizing it with learned potentials", "space_group": "P4/mmm", "cell": {"a": 4.517, "c": 22.527}, "sites": [["Y", "1a", 0, 0, 0], ["Sc", "2g", 0, 0, 0.2033], ["Sc", "2g", 0, 0, 0.4011], ["In", "1c", 0.5, 0.5, 0], ["In", "2e", 0, 0.5, 0.5], ["In", "2h", 0.5, 0.5, 0.2028], ["In", "2h", 0.5, 0.5, 0.4011], ["In", "4i", 0, 0.5, 0.1046], ["In", "4i", 0, 0.5, 0.302]]}}, "notes_on_the_results": {"notes": ["The relaxed crystal is itself among the listed phases, one built by analogy with a form of YSc₄Mg₁₅.", "No lower state came from starting with parallel or opposed spins."]}, "run_times": {"relaxation_and_ground_state": ["The learned potential PET-MAD, first guess at the structure, which DFT may not use (20 atoms): 11 s on 4 vCPUs (Intel Xeon).", "r²SCAN single point, 8 runs (20 atoms): from 13 s (98 k-points, light settings) to 38 s (64 k-points, spin-polarised, light settings) on 4 vCPUs, summing to 3.2 min.", "r²SCAN single point, 3 runs: from 16 s (20 atoms, 484 k-points) to 20 s (40 atoms, 49 k-points, spin-polarised, light settings) on 16 vCPUs (AMD EPYC), summing to 52 s.", "r²SCAN relaxation (20 atoms, 98 k-points, 4 steps): 27 s on 16 vCPUs (AMD EPYC).", "r²SCAN single point with band energies (20 atoms, 98 k-points, bands at 75 k-points): 24 s on 16 vCPUs (AMD EPYC).", "Together these used 41 vCPU-minutes."]}}